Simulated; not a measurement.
{"formula": "BaZnSi", "space_group": "P6_3/mmc", "property": "surface energy and work function", "of": {"face": "(0 0 0 1)", "termination": "half a plane of Ba, with ZnSi at 2.46 Å beneath it as cut"}, "method": {"name": "r²SCAN on a slab", "program": "dft", "known_error": "In our r²SCAN tests, work functions were 0.2 eV too low on average and up to 0.7 (37 faces of 16 crystals), and five elements' mean surface energies within 21% of measurement; compounds' are untested."}, "notes": ["The surface stress is rough: in our test on one face of a metal, it went from 0.8 to 1.9 N/m with the mesh and the thickness.", "The cut leaves half of one plane on each side, and a face that ends in a whole plane can have very different values.", "The cut breaks 18.3 Ba–Si (3.52 Å) and 18.3 Ba–Zn (3.52 Å) bonds per nm², for the two new faces together.", "The slab is bare and stoichiometric. A learned potential (PET-OMat) chose its cut and starting positions, from which r²SCAN relaxed it. A reconstruction may have been missed, and no other thickness was tried."], "caution": "Some of these results are doubtful; see the notes after them.", "values": {"surface_energy_J_per_m2": 0.84, "work_function_eV": 1.31, "tensile_surface_stress_averaged_over_directions_N_per_m": 0.3, "outer_atoms_move_out_from_slab_middle_A": {"Ba": -0.41}}, "structure": {"cell": {"a": 4.351, "c": 9.844}, "sites": [["Ba", "2a", 0, 0, 0], ["Zn", "2c", "1/3", "2/3", 0.25], ["Si", "2d", "1/3", "2/3", 0.75]], "relaxed_in": "r²SCAN", "starting_structure": "a measured one from the Crystallography Open Database", "slab": {"atoms": 24, "thickness_A": 19.7, "surface_cell": {"a": 4.35, "b": 7.54, "gamma": 90.0}}}, "ground_state": {"method": "r²SCAN", "program": "dft", "energy_above_hull_meV_per_atom": 0, "magnetic_order": "none"}, "notes_on_the_results": {"notes": ["Those differ slightly, which adds to the error of any difference between the runs, and can by itself fail a check."]}, "run_times": {"this_property": ["The learned potential PET-OMat, first guess at the structure, which DFT may not use (6 atoms): 10 s on 4 vCPUs (AMD EPYC).", "The learned potential PET-OMat, screening and relaxations of candidate slabs, 3 runs (at most 112 atoms): from 24 s (1 face) to 3.0 min (13 faces) on 16 vCPUs, summing to 4.1 min.", "r²SCAN relaxation in a fixed cell, 4 runs (cell with vacuum, 5 steps): from 21 s (24 atoms, 45 k-points) to 1.9 min (24 atoms, 36 k-points) on 16 vCPUs, summing to 3.8 min.", "r²SCAN single point, 5 runs: from 14 s (12 atoms, 728 k-points) to 1.9 min (48 atoms, 42 k-points, cell with vacuum) on 16 vCPUs, summing to 3.9 min.", "r²SCAN single point, 2 runs (6 atoms): 2.3 min (1,430 k-points) and 2.3 min (1,482 k-points) on 4 vCPUs (Intel Xeon).", "r²SCAN single point (24 atoms, 104 k-points, cell with vacuum): 1.7 min on 16 vCPUs (Intel Xeon).", "Together these used 3.9 vCPU-hours.", "These runs were for 4 cuts of its faces together."]}}